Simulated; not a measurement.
{"formula": "PuOs2", "space_group": "P6_3/mmc", "property": "plasma frequency and Fermi velocity", "method": {"name": "r²SCAN", "program": "The DFT code and BoltzTraP2 26.3.1", "known_error": "In our tests on 28 metals, its plasma frequencies missed the measured ones by 13% in the median and were mostly too high, most of all in the magnets Fe and FeSn, at 1.7 and 2.6 times the measured."}, "notes": ["BoltzTraP2 interpolated the bands from 3600 irreducible k-points. The sums over the Fermi surface are at 300 K, without spin–orbit coupling. The plasma frequency is Drude's, unscreened. All electrons are taken to have one mean free path λ, which isn't calculated. Correlations that make electrons heavier are left out.", "In reality an actinide's 5f bands are much changed by spin–orbit coupling and by correlation, which are left out, so these figures are only a rough guide wherever those bands reach the Fermi level.", "These are the figures of the magnetic order that is given, and can change much with that order.", "The remaining notes are on the crystal's structure and ground state.", "A partly filled 5f shell has several states in r²SCAN, and a calculation can end in one that is up to 0.1 eV per atom above the lowest, with another gap and another ranking of the magnetic orders. In our tests, r²SCAN's volumes for metals with moments on plutonium ran from 6% too small to 10% too large.", "The ground state's moments on plutonium are the spins alone, without the orbital moments that spin–orbit coupling brings. The real moments on plutonium, and their order, may be quite different, and in many such metals they vanish.", "DFT can miss strong correlation in the 5f bands of plutonium, so the real states at the Fermi level may be quite different.", "r²SCAN can give a metal moments that are too large, or that the real one lacks, and can choose the wrong order."], "structure": {"cell": {"a": 5.329, "c": 8.773}, "sites": [["Pu", "4f", "1/3", "2/3", 0.0688], ["Os", "2a", 0, 0, 0], ["Os", "6h", 0.8295, 0.659, 0.25]], "relaxed_in": "r²SCAN", "starting_structure": "a calculated one from the Materials Project"}, "values": {"plasma_frequency_eV": 2.91, "rms_fermi_velocity_1e5_m_per_s": 2.16, "resistivity_times_mean_free_path_1e-16_ohm_m2": 15.0, "lowest_plasma_frequency_eV": 2.62, "highest_plasma_frequency_eV": 3.4, "resistivity_times_mean_free_path_along_best_axis_1e-16_ohm_m2": 12.0, "resistivity_times_mean_free_path_along_worst_axis_1e-16_ohm_m2": 17.2, "spin_polarisation_of_current_percent": -45}, "ground_state": {"method": "r²SCAN", "program": "dft", "energy_above_hull_meV_per_atom": 0, "magnetic_order": "ferrimagnetic"}, "notes_on_the_results": {"notes": ["The plasma frequency is 2.62 eV in the ab plane and 3.40 along c, with a root mean square of 2.91.", "The resistivity times λ is 17.2 × 10⁻¹⁶ Ω m² in the ab plane and 12.0 along c, with a harmonic mean of 15.0.", "The mean plasma frequency is 1.53 eV for the majority spin and 2.47 eV for the minority spin, which add in squares. In these sums the two spins have 0.80 and 0.44 states per eV and atom, with root-mean-square velocities of 1.42 and 3.08 × 10⁵ m/s. With one relaxation time, the current's spin polarisation is 45%, in favour of the minority spin."]}, "run_times": {"this_property": ["r²SCAN single point with band energies, 25 runs (12 atoms, 600 k-points, spin-polarised): from 43 s (bands at 48 k-points) to 97 s (bands at 320 k-points) on 16 vCPUs (AMD EPYC), summing to 33 min.", "BoltzTraP2, band interpolation and Boltzmann transport, 5 runs (12 atoms, 28 bands): from 9 s (100 irreducible k-points) to 36 s (1,254 irreducible k-points) on 4 vCPUs (AMD EPYC), summing to 82 s.", "BoltzTraP2, band interpolation and Boltzmann transport (12 atoms, 28 bands, 3,600 irreducible k-points): 1.8 min on 32 vCPUs (Intel Xeon).", "Together these used 9.8 vCPU-hours."]}}